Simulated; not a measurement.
{"material": "Cu(111) on MgO(110) (rock salt structure)", "family": "metal films on oxides and halides", "design": {"metal": "Cu(111)", "substrate": "MgO(110)"}, "interface": "Cu(111) on MgO(110) (rock salt structure)", "metal_structure": "fcc", "model": "A clean film on a clean face, at 0 K. It is strained to a common cell with at least six of its atoms to a layer, and never to a smaller one or a multiple of that, even where the two lattices match, so it usually meets the face at many different sites. The work of adhesion is the work to part them, or twice the metal's surface energy if that is less. The contact angle follows from it by the Young–Dupré equation.", "method": "r²SCAN+rVV10 with PAW at 450 eV, in the DFT code. The learned potential PET-MAD searched for the face's reconstruction and the film's placing, and DFT relaxed the lowest that it found, with the ceramic's lower half held and the film's outer layers rigid. There is no dipole correction. Each material's crystal and surface energy, and an insulator's band edges, were calculated once beforehand, and aren't among this design's timed runs.", "check_against_measurements": {"summary": "The work of adhesion was compared with published wetting, mostly read at second hand (Harding 1970, Ogino 1973, Li 1992, Gladkikh 2015, and others). Nearly all is of liquid drops, whose works were divided by 0.78, the median ratio of the liquids' measured tensions to the calculated surface energies. On 46 pairs, changes were 0.73 J/m² off, against 0.84 for predicting none, but changes of substrate alone were no better than predicting none, and Fe, Co and Ni on silica came out about 1 J/m² too low. So the least change is supported only for a change of metal. A single contact angle, fitted to all pairs, does better, at 0.60. Pairs that reacted in the laboratory were left out, though some are allowed here, such as Ti on MgO. The angle was not scored, and the height and the barrier are unchecked. Three pairs that were found later, on Y₂O₃ and BaTiO₃, were missed by 0.4 to 0.6 J/m², and leave those figures nearly as they are. Only 16 of the listed crystals were compared, so the rest are unchecked, as are films of Sb, Bi and compounds.", "properties": {"work of adhesion": {"bar": "missed, with an error in a change of 0.73 J/m² where at most 0.45 was allowed, and 73% of signs right where 80% were needed", "least_change_taken_as_resolved": "0.8 J/m²"}}, "failed": {"a work of adhesion's change between two substrates": "an error in a change of 0.68 J/m², against a bar of 0.45 and 0.60 for predicting no change"}}, "work_of_adhesion_J_per_m2": 1.76, "work_to_part_J_per_m2": 1.76, "work_to_part_before_sides_relax_J_per_m2": 2.23, "work_to_part_by_PET_MAD_J_per_m2": 1.48, "given_back_as_sides_relax_J_per_m2": {"film": 0.4, "ceramic": 0.07}, "contact_angle_degrees": 93, "metal_surface_energy_J_per_m2": 1.85, "ceramic_surface_energy_mean_of_both_faces_J_per_m2": 2.67, "first_layer_above_highest_ceramic_atom_angstrom": 2.2, "first_layer_to_nearest_ceramic_atom": {"Cu–O": {"least_angstrom": 1.99, "mean_angstrom": 2.75, "film_atoms": 14, "film_atoms_near_the_least": 6, "near_means_within_angstrom": 0.35}, "Cu–Mg": {"least_angstrom": 2.57, "mean_angstrom": 2.81, "film_atoms": 14, "film_atoms_near_the_least": 11, "near_means_within_angstrom": 0.35}}, "in_the_top_angstrom_of_a_cell_of_the_bare_face": "1 O and 1 Mg", "area_angstrom2": 74.7, "film_principal_strains": [0.0098, -0.038], "angle_as_laid_between_film_shortest_in_plane_bond_and_face_shortest_repeat_degrees": 0.0, "k_mesh": [6, 2, 1], "electron_barrier_with_HSE06_edges_eV": 3.02, "ceramic_HSE06_gap_on_its_mesh_eV": 6.61, "barrier_range_over_the_middle_atoms_eV": 0.32, "barrier_definition": "The bulk's HSE06 conduction edge, lined up on the electrostatic potential at the slab's middle atoms, less the slab's r²SCAN+rVV10 Fermi level. The range is the span of those atoms' line-ups. That span is between single sites of a thin, relaxed slab, and isn't the mean's error. In 173 test designs the innermost atoms alone moved the mean by at most about 0.25 eV.", "bulk_HSE06_and_r2SCAN_edges_seconds_on_16_CPUs": 3, "structure_relaxed_by_PET_MAD": {"cell_angstrom": [[0.0, 4.195, 0.0], [-17.799, 0.0, 0.0], [0.0, 0.0, 26.906]], "elements": ["O", "O", "O", "O", "O", "O", "Mg", "Mg", "Mg", "Mg", "Mg", "Mg", "O", "O", "O", "O", "O", "O", "Mg", "Mg", "Mg", "Mg", "Mg", "Mg", "O", "O", "O", "O", "O", "O", "Mg", "Mg", "Mg", "Mg", "Mg", "Mg", "O", "O", "O", "O", "O", "O", "Mg", "Mg", "Mg", "Mg", "Mg", "Mg", "O", "O", "O", "O", "O", "O", "Mg", "Mg", "Mg", "Mg", "Mg", "Mg", "O", "O", "O", "O", "O", "O", "Mg", "Mg", "Mg", "Mg", "Mg", "Mg", "Cu", "Cu", "Cu", "Cu", "Cu", "Cu", "Cu", "Cu", "Cu", "Cu", "Cu", "Cu", "Cu", "Cu", "Cu", "Cu", "Cu", "Cu", "Cu", "Cu", "Cu", "Cu", "Cu", "Cu", "Cu", "Cu", "Cu", "Cu", "Cu", "Cu", "Cu", "Cu", "Cu", "Cu", "Cu", "Cu", "Cu", "Cu", "Cu", "Cu", "Cu", "Cu", "Cu", "Cu", "Cu", "Cu", "Cu", "Cu", "Cu", "Cu", "Cu", "Cu", "Cu", "Cu", "Cu", "Cu"], "positions_angstrom": [[-14.835, 2.1, 5.5], [-11.869, 2.1, 5.5], [-8.902, 2.1, 5.5], [-5.936, 2.1, 5.5], [-2.969, 2.1, 5.5], [-0.003, 2.1, 5.5], [-14.835, 4.195, 5.569], [-11.868, 4.195, 5.569], [-8.902, 4.195, 5.569], [-5.935, 4.195, 5.569], [-2.969, 4.195, 5.569], [-0.002, 4.195, 5.569], [-13.351, 0.0, 6.916], [-10.384, 0.0, 6.916], [-7.418, 0.0, 6.916], [-4.452, 0.0, 6.916], [-1.485, 0.0, 6.916], [-16.317, 0.0, 6.916], [-13.35, 2.097, 6.87], [-10.384, 2.097, 6.87], [-7.417, 2.097, 6.87], [-4.451, 2.097, 6.87], [-1.484, 2.097, 6.87], [-16.317, 2.097, 6.87], [-14.832, 2.098, 8.44], [-11.866, 2.098, 8.44], [-8.899, 2.098, 8.44], [-5.933, 2.098, 8.44], [-2.966, 2.098, 8.44], [0.0, 2.098, 8.44], [-14.832, 0.0, 8.44], [-11.866, 0.0, 8.44], [-8.899, 0.0, 8.44], [-5.933, 0.0, 8.44], [-2.966, 0.0, 8.44], [0.0, 0.0, 8.44], [-13.348, -0.001, 9.91], [-10.382, -0.0, 9.908], [-7.414, -0.0, 9.895], [-4.448, -0.0, 9.89], [-1.484, -0.0, 9.89], [-16.317, -0.0, 9.897], [-13.351, 2.096, 9.9], [-10.378, 2.096, 9.9], [-7.409, 2.096, 9.891], [-4.447, 2.096, 9.888], [-1.486, 2.096, 9.888], [-16.321, 2.096, 9.893], [-14.843, 2.096, 11.427], [-11.864, 2.096, 11.443], [-8.886, 2.096, 11.423], [-5.92, 2.097, 11.406], [-2.967, 2.097, 11.402], [-0.013, 2.096, 11.409], [-14.85, 4.193, 11.431], [-11.863, 4.193, 11.446], [-8.878, 4.193, 11.428], [-5.914, 4.193, 11.417], [-2.968, 4.193, 11.415], [-0.02, 4.193, 11.419], [-13.372, -0.003, 12.826], [-10.353, -0.002, 12.82], [-7.378, -0.002, 12.792], [-4.435, -0.002, 12.787], [-1.503, -0.002, 12.788], [-16.354, -0.003, 12.794], [-13.365, 2.094, 12.842], [-10.358, 2.094, 12.839], [-7.382, 2.094, 12.825], [-4.436, 2.095, 12.822], [-1.501, 2.095, 12.823], [-16.349, 2.094, 12.825], [-8.177, 6.281, 15.358], [-6.911, 4.188, 14.789], [-10.674, 6.278, 15.421], [-9.447, 4.186, 14.77], [-13.157, 6.276, 15.429], [-11.916, 4.182, 14.84], [-15.644, 6.279, 15.37], [-14.378, 4.184, 14.77], [-18.192, 6.283, 15.32], [-16.902, 4.186, 14.782], [-20.8, 6.287, 15.3], [-19.492, 4.19, 14.803], [-23.415, 6.285, 15.313], [-22.111, 4.191, 14.804], [-8.11, 4.112, 17.015], [-6.832, 6.203, 17.377], [-10.639, 4.111, 17.073], [-9.366, 6.2, 17.413], [-13.182, 4.111, 17.075], [-11.908, 6.199, 17.432], [-15.709, 4.113, 17.018], [-14.452, 6.2, 17.42], [-18.249, 4.114, 17.003], [-16.983, 6.203, 17.384], [-20.806, 4.115, 16.999], [-19.528, 6.204, 17.354], [-23.364, 4.114, 17.001], [-22.083, 6.204, 17.352], [-8.094, 5.569, 19.35], [-6.823, 3.471, 19.35], [-10.637, 5.569, 19.35], [-9.365, 3.471, 19.35], [-13.179, 5.569, 19.35], [-11.908, 3.471, 19.35], [-15.722, 5.569, 19.35], [-14.451, 3.471, 19.35], [-18.265, 5.569, 19.35], [-16.993, 3.471, 19.35], [-20.808, 5.569, 19.35], [-19.536, 3.471, 19.35], [-23.35, 5.569, 19.35], [-22.079, 3.471, 19.35], [-8.094, 6.967, 21.406], [-6.823, 4.87, 21.406], [-10.637, 6.967, 21.406], [-9.365, 4.87, 21.406], [-13.179, 6.967, 21.406], [-11.908, 4.87, 21.406], [-15.722, 6.967, 21.406], [-14.451, 4.87, 21.406], [-18.265, 6.967, 21.406], [-16.993, 4.87, 21.406], [-20.808, 6.967, 21.406], [-19.536, 4.87, 21.406], [-23.35, 6.967, 21.406], [-22.079, 4.87, 21.406]]}, "structure_relaxed_by_DFT": {"cell_angstrom": [[0.0, 4.195, 0.0], [-17.799, 0.0, 0.0], [0.0, 0.0, 26.906]], "elements": ["O", "O", "O", "O", "O", "O", "Mg", "Mg", "Mg", "Mg", "Mg", "Mg", "O", "O", "O", "O", "O", "O", "Mg", "Mg", "Mg", "Mg", "Mg", "Mg", "O", "O", "O", "O", "O", "O", "Mg", "Mg", "Mg", "Mg", "Mg", "Mg", "O", "O", "O", "O", "O", "O", "Mg", "Mg", "Mg", "Mg", "Mg", "Mg", "O", "O", "O", "O", "O", "O", "Mg", "Mg", "Mg", "Mg", "Mg", "Mg", "O", "O", "O", "O", "O", "O", "Mg", "Mg", "Mg", "Mg", "Mg", "Mg", "Cu", "Cu", "Cu", "Cu", "Cu", "Cu", "Cu", "Cu", "Cu", "Cu", "Cu", "Cu", "Cu", "Cu", "Cu", "Cu", "Cu", "Cu", "Cu", "Cu", "Cu", "Cu", "Cu", "Cu", "Cu", "Cu", "Cu", "Cu", "Cu", "Cu", "Cu", "Cu", "Cu", "Cu", "Cu", "Cu", "Cu", "Cu", "Cu", "Cu", "Cu", "Cu", "Cu", "Cu", "Cu", "Cu", "Cu", "Cu", "Cu", "Cu", "Cu", "Cu", "Cu", "Cu", "Cu", "Cu"], "positions_angstrom": [[-14.835, 2.1, 5.5], [-11.869, 2.1, 5.5], [-8.902, 2.1, 5.5], [-5.936, 2.1, 5.5], [-2.969, 2.1, 5.5], [-0.003, 2.1, 5.5], [-14.835, 4.195, 5.569], [-11.868, 4.195, 5.569], [-8.902, 4.195, 5.569], [-5.935, 4.195, 5.569], [-2.969, 4.195, 5.569], [-0.002, 4.195, 5.569], [-13.351, 0.0, 6.916], [-10.384, 0.0, 6.916], [-7.418, 0.0, 6.916], [-4.452, 0.0, 6.916], [-1.485, 0.0, 6.916], [-16.317, 0.0, 6.916], [-13.35, 2.097, 6.87], [-10.384, 2.097, 6.87], [-7.417, 2.097, 6.87], [-4.451, 2.097, 6.87], [-1.484, 2.097, 6.87], [-16.317, 2.097, 6.87], [-14.832, 2.098, 8.44], [-11.866, 2.098, 8.44], [-8.899, 2.098, 8.44], [-5.933, 2.098, 8.44], [-2.966, 2.098, 8.44], [0.0, 2.098, 8.44], [-14.832, 0.0, 8.44], [-11.866, 0.0, 8.44], [-8.899, 0.0, 8.44], [-5.933, 0.0, 8.44], [-2.966, 0.0, 8.44], [0.0, 0.0, 8.44], [-13.348, -0.001, 9.914], [-10.384, -0.001, 9.912], [-7.416, -0.001, 9.899], [-4.449, -0.0, 9.893], [-1.484, -0.0, 9.893], [-16.316, -0.001, 9.901], [-13.351, 2.097, 9.891], [-10.38, 2.097, 9.89], [-7.412, 2.097, 9.884], [-4.448, 2.097, 9.881], [-1.486, 2.097, 9.881], [-16.32, 2.097, 9.885], [-14.84, 2.096, 11.422], [-11.866, 2.096, 11.433], [-8.891, 2.096, 11.418], [-5.924, 2.097, 11.404], [-2.968, 2.097, 11.4], [-0.011, 2.097, 11.406], [-14.847, 4.194, 11.421], [-11.865, 4.193, 11.433], [-8.883, 4.194, 11.417], [-5.918, 4.194, 11.404], [-2.969, 4.194, 11.402], [-0.018, 4.194, 11.406], [-13.367, -0.002, 12.83], [-10.359, -0.002, 12.819], [-7.384, -0.001, 12.78], [-4.438, -0.0, 12.769], [-1.501, -0.0, 12.77], [-16.35, -0.002, 12.785], [-13.361, 2.094, 12.824], [-10.366, 2.094, 12.821], [-7.39, 2.095, 12.808], [-4.44, 2.096, 12.807], [-1.499, 2.096, 12.807], [-16.344, 2.095, 12.81], [-8.172, 6.272, 15.326], [-6.909, 4.178, 14.735], [-10.674, 6.269, 15.375], [-9.447, 4.173, 14.719], [-13.153, 6.269, 15.382], [-11.916, 4.171, 14.759], [-15.646, 6.271, 15.336], [-14.376, 4.173, 14.718], [-18.196, 6.276, 15.293], [-16.9, 4.177, 14.732], [-20.8, 6.278, 15.275], [-19.49, 4.18, 14.749], [-23.408, 6.277, 15.287], [-22.109, 4.181, 14.751], [-8.114, 4.106, 16.982], [-6.833, 6.196, 17.338], [-10.643, 4.104, 17.021], [-9.37, 6.193, 17.369], [-13.175, 4.104, 17.027], [-11.908, 6.191, 17.385], [-15.701, 4.106, 16.986], [-14.447, 6.192, 17.375], [-18.244, 4.108, 16.971], [-16.982, 6.195, 17.344], [-20.804, 4.109, 16.967], [-19.528, 6.197, 17.32], [-23.366, 4.108, 16.97], [-22.083, 6.197, 17.318], [-8.093, 5.58, 19.299], [-6.822, 3.483, 19.299], [-10.636, 5.58, 19.299], [-9.365, 3.483, 19.299], [-13.179, 5.58, 19.299], [-11.907, 3.483, 19.299], [-15.721, 5.58, 19.299], [-14.45, 3.483, 19.299], [-18.264, 5.58, 19.299], [-16.993, 3.483, 19.299], [-20.807, 5.58, 19.299], [-19.535, 3.483, 19.299], [-23.349, 5.58, 19.299], [-22.078, 3.483, 19.299], [-8.093, 6.979, 21.354], [-6.822, 4.881, 21.354], [-10.636, 6.979, 21.354], [-9.365, 4.881, 21.354], [-13.179, 6.979, 21.354], [-11.907, 4.881, 21.354], [-15.721, 6.979, 21.354], [-14.45, 4.881, 21.354], [-18.264, 6.979, 21.354], [-16.993, 4.881, 21.354], [-20.807, 6.979, 21.354], [-19.535, 4.881, 21.354], [-23.35, 6.979, 21.354], [-22.078, 4.881, 21.354]]}, "run_times": ["search of a film's placings with PET-MAD (128 atoms): 98 s on 16 vCPUs (AMD EPYC).", "r²SCAN+rVV10 relaxation of a slab, 5 runs (56 to 128 atoms): 69 to 763 s each on 16 vCPUs (AMD EPYC, Intel Xeon).", "r²SCAN+rVV10 levels of a slab (128 atoms): 119 s on 16 vCPUs (AMD EPYC)."]}